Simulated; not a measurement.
{"formula": "Ba2ZnSb2", "space_group": "Ibam", "property": "barrier to an ion's migration", "of": {"ion": "Zn", "charge": 2, "mechanism": "interstitial", "path": "the easiest that leads in all three directions"}, "method": {"name": "r²SCAN+rVV10 in a supercell, on paths from nudged elastic bands in the learned potential PET-MAD", "program": "The DFT code, with UPET 0.3.1 and ASE 3.30 for the paths", "known_error": "For insulators' own interstitials we have compared only four barriers with measurements, and plain r²SCAN was 0.2 to 0.4 eV too low for F in three fluorites, and 0.06 for Ag in AgBr; the highest of those barriers is about 1.0 eV."}, "notes": ["The barrier is the least energy, above the lowest form of one isolated interstitial, at which the hops that were found join into one network in three directions. The energy to make the interstitial, its binding to other defects, and zero-point motion are left out.", "The supercell has 80 atoms and repeats every 14.4 Å, with the crystal's lattice held. The interstitial is made by adding Zn²⁺, against a uniform background charge, so no polaron goes with it.", "The potential's own figures, the hops' lengths and the size corrections come from structures that the learned potential PET-MAD relaxed and DFT didn't. The potential was trained on r²SCAN, and has no notion of charge.", "Each energy has its own size correction, for the strain between the defect and its periodic copies, which the potential finds in a cell of 320 atoms.", "The search follows a limited number of forms and hops, and can miss a lower path.", "Fixed settings of the search for hops, unless a run says otherwise: BFGS relaxes the defect's forms to 0.015 eV/Å or for 150 steps, whichever comes first. Each hop is first relaxed halfway along, in up to 5 of the roomiest ways past the atoms in between. Only hops that may bear on a barrier, and a few more, get a band, by one of those ways. Another way gets one only if its middle lies below that band's top, so a lower way can be missed. A band starts with 5 to 9 images between its ends, and has springs of 1 eV/Å² and the improved tangent. FIRE moves it to 0.3 eV/Å or for 25 steps, and then, with its top image climbing and looser limits for the others, to 0.04 eV/Å or for 80 steps. A band that passes a resting place is split there. A top image that hasn't settled is then moved on its own, by BFGS. A hop is given up if its ends relax to other places, if over 0.12 eV/Å is left on its top image, or if an atom jumps over 2.2 Å between images. In a larger cell BFGS relaxes each form and saddle to 0.01 eV/Å or for 110 steps, with a saddle kept from moving along its unstable mode, or along its band if none is found. It counts as lost there if its fastest atom's distance to one of its 4 nearest neighbours changes by over 0.3 Å. Any band still running 120 minutes into the search is stopped, and so is any relaxation at 180 minutes.", "Fixed settings of the denser bands in PET-MAD: up to 12 hops that still have no saddle, and may decide the easiest path or the barrier that was asked for, get such bands from two starts, and keep the lower. Those have 7 to 35 images between their ends, whatever number the run has set, and springs of 5 eV/Å². FIRE moves them whole for up to 250 steps, and only then do their top images climb, by BFGS. They are given up 220 minutes into the search, and in this potential the search's other two limits on time are 180 minutes longer than usual.", "Fixed settings of DFT's correction of a hop: it takes up to 10 quasi-Newton steps, which start from the potential's force constants and move no atom over 0.2 Å. They end once the next is predicted to change the energy by under 0.02 eV, or 0.06 after the last that is allowed, and that change is added. A saddle whose first forces reach 0.15 eV/Å (rms) is also tested by a step off it, if any step is left.", "The values leave out spin–orbit coupling.", "The remaining notes are on the crystal's structure and ground state.", "Without spin–orbit coupling, a narrow gap in r²SCAN+rVV10 of a compound of Sb, Te, Hg or Tl can be too wide as well as too narrow.", "With spin–orbit coupling a gap in r²SCAN+rVV10 is usually too narrow, so it needn't be nearer the real one than the gap without."], "values": {"barrier_in_all_three_directions_eV": 1.37, "hops_calculated_in_DFT": [{"between": "form B and form B", "length_Å": 3.48, "direction": "along c", "saddle_above_the_lowest_form_eV": 1.24}, {"between": "form B and form B", "length_Å": 3.7, "direction": "in the ab plane", "saddle_above_the_lowest_form_eV": 1.28}, {"between": "form B and form B", "atoms_move_by_Å": [3.1, 3.1], "saddle_above_the_lowest_form_eV": 1.37}], "neighbours_of_the_ion_that_moves_farthest": {"at_the_limiting_saddle": "2 Sb at 2.47 Å and 1 Zn at 2.59 Å", "nearest_other_atom_there": "Ba at 3.16 Å", "nearest_Sb_there_had_they_not_moved": "2.30 Å"}, "size_correction_in_the_barrier_eV": -0.02, "by_the_learned_potential_alone": {"barrier_in_all_three_directions_eV": 1.26, "energies_along_the_limiting_hop_without_size_correction_eV": [0.37, 0.59, 0.97, 1.21, 1.28, 1.22, 0.96, 0.57, 0.37], "limiting_hop_bows_by_Å": 0.0}}, "structure": {"cell": {"a": 7.197, "b": 14.161, "c": 6.966}, "sites": [["Ba", "8j", 0.2038, 0.3632, 0], ["Zn", "4a", 0, 0, 0.25], ["Sb", "8j", 0.2054, 0.1104, 0]], "relaxed_in": "r²SCAN+rVV10", "starting_structure": "a measured one from the Crystallography Open Database"}, "ground_state": {"method": "r²SCAN+rVV10", "program": "dft", "energy_above_hull_meV_per_atom": 0, "magnetic_order": "none"}, "notes_on_the_results": {"notes": ["As the potential relaxes it, without DFT, the interstitial can rest in several forms. Form A is at (0.00, 0.50, 0.25), with 4 Sb at 2.90 Å, 4 Ba at 3.28 Å and 2 Zn at 3.59 Å. Form B, which is 0.43 eV higher, is at (0.50, 0.28, 0.25), with 2 Sb at 2.73 Å, 1 Zn at 3.15 Å and 4 Ba at 3.19 to 3.24 Å.", "The search found no way from form A onto the endless path that is as low as the path itself, whose forms lie about 0.4 eV or more above that one. That difference is part of the barrier, which therefore suits interstitials that have had time to settle among their forms. One that is already on the path moves more easily.", "On the potential's interstitial and saddle, r²SCAN+rVV10 found forces of 0.07 eV/Å (rms). Relaxing them in r²SCAN+rVV10 moved atoms by up to 0.05 Å. That took 1 step for the interstitial and 1 step for the saddle.", "Of 11 candidate hops, the potential has a finished band for 8. The search dropped 3 of the 11 beforehand, for lying over about 5 eV halfway or for sliding to another resting place. With no correction for the cell's size, it has the limiting hop's top at 1.28 eV. The lowest hops that this calculation left to the potential are one from form A to form A, of 3.48 Å along c, with its top at 0.81 eV; one from form A to form A, in which 2 atoms move together, by 3.60 and 3.59 Å, at 1.53 eV; one from form A to form B, of 3.98 Å along b, at 1.62 eV.", "The easiest path, which crosses the crystal along c, takes 0.83 eV, by a calculation that rests partly on structures which only the potential relaxed.", "In the supercell the potential has 0.81 eV for the saddle that limits its own easiest path, and on the same structures, with no atom moved, a second potential, PET-OMat, has 0.86 eV."]}, "run_times": {"this_property": ["The learned potential PET-MAD, relaxations and nudged elastic bands for an interstitial's hops, then single points of the smaller cell in PET-OMat (81 atoms, at least 8 paths, minima and saddles relaxed again with 321 atoms): 11 min on 16 vCPUs (AMD EPYC).", "The learned potential PET-MAD, finite-difference Hessian to precondition DFT's steps, 4 runs (81 atoms): 45 to 95 s each on 4 vCPUs, summing to 4.0 min.", "r²SCAN+rVV10 single point, 8 runs (81 atoms, 3 k-points, charged cell): 16 to 50 s each on 16 vCPUs, summing to 4.2 min.", "Together these used 4.2 vCPU-hours."]}}